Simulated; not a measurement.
{"formula": "Sr3ZnPtO6", "space_group": "R-3c", "property": "point defect", "of": {"defect": "La on Sr's site"}, "method": {"name": "r²SCAN supercell at one k-point, searched from several starting structures in PBEsol, corrected for its size, and set against HSE06's band edges", "program": "VASP 6.6.1, with our DFT code for the band edges and the permittivity, and pydefect 0.10.1 for the correction"}, "notes": ["Charges from +1 to −1 were calculated, in a supercell of 66 atoms whose images lie 9.6 Å apart. There, at one mean-value k-point, away from Γ, VASP relaxed twelve defect structures with PBEsol, and then, with r²SCAN, the best at each charge that the defect held. A relaxation stops, often at its first step in the second functional, once it is predicted to gain under 4 meV more in the first or 8 meV in the second, and that gain is counted. One that runs out of steps may have up to 50 meV left. The size correction (after Kumagai and Oba) uses a static permittivity of 12.9 to 13.5 by axis.", "The band edges are HSE06's, by our DFT code, 4.4 eV apart. Aligned by the mean electrostatic potential, HSE06's valence-band top lies 0.88 eV below r²SCAN's, and its conduction-band bottom 0.47 eV above r²SCAN's, whose gap is 3.04 eV with the supercell's settings. These values leave out spin–orbit coupling, which narrows the ground state's gap by 0.07 eV. Unless it is said below, a deep level stays put while those edges move, so its depth changes by that edge's shift.", "Only the nearest neighbours are listed, so longer bonds may be left out.", "The remaining notes are on the crystal's structure and ground state.", "In our tests on compounds of Rh, Ir, Pd, Pt or Au with oxygen or a halogen, the gap in r²SCAN was typically 30 to 50% narrower than HSE06's, which may itself be too wide."], "caution": "Some of these results are doubtful; see the notes after them.", "values": {"stable_charges": null, "transition_levels": null, "formation_energy_with_fermi_level_at_valence_band_top_eV": null, "formation_energy_with_fermi_level_in_mid_gap_eV": null}, "structure": {"cell": {"a": 9.602, "c": 11.245}, "sites": [["Sr", "18e", 0.3644, 0, 0.25], ["Zn", "6a", 0, 0, 0.25], ["Pt", "6b", 0, 0, 0], ["O", "36f", 0.0202, 0.1727, 0.3861]], "relaxed_in": "r²SCAN", "starting_structure": "a measured one from the Crystallography Open Database"}, "ground_state": {"method": "r²SCAN", "program": "our DFT code", "energy_above_hull_meV_per_atom": 0, "magnetic_order": "none"}, "notes_on_the_results": {"notes": ["The defect's levels aren't settled, since at a charge of −1 a run didn't finish or didn't settle.", "The study goes on without counting those runs of the defect, so none of the numbers below is settled. As the Fermi level rises through the gap, the defect's charge goes from +1 to 0, then −1. (+1/0) lies 2.79 eV above the valence-band top and 1.61 eV below the conduction-band bottom: its electron traps itself on a single Pt (one with 6 O neighbours). That comes from the closed shell's own orbital, counted from the band edge, which avoids the self-interaction that spreads such a carrier. This level moves with that edge, so HSE06's shift is no part of its depth. (0/−1) isn't settled: it comes out 3.16 eV above the valence-band top and 1.24 eV below the conduction-band bottom, but would move towards the trapped electron's level by as much as that one is too deep. The crossing (+1/−1) doesn't depend on that, and lies 2.97 eV above the valence-band top. A missing state could only deepen the donor level.", "At a charge of +1, it has 8 O at 2.39 to 2.68 Å, where Sr had 8 O at 2.47 to 2.71 Å. At a charge of −1, it has 8 O at 2.23 to 2.78 Å, where Sr had 8 O at 2.47 to 2.71 Å, and one O atom has moved 1.5 Å off its site. At a charge of 0 the defect has the trapped electron. 51% of its orbital is on one Pt, with 35% in all on two O nearby. The Pt's 6 bonds to O, of 2.03 Å, lengthen by between 0.02 and 0.24 Å.", "Formation energy, not settled: 0.90 eV with the Fermi level in mid-gap (−1.30 eV at the valence-band top and 0.26 eV at the conduction-band bottom), under the conditions of growth that favour the defect most, with chemical potentials, counted from the elements at 0 K, of −6.83 eV for La and −4.50 eV for Sr, in equilibrium with elemental Pt, solid ZnO from the Materials Project, solid La₂O₃ from the Materials Project and solid La₄PtO₇ (structure by analogy). Where the energy is below zero, the defect would form until it had moved the Fermi level.", "At a charge of 0 the defect can capture a hole from the valence-band top, which frees 2.79 eV. Its luminescence isn't settled, since its levels aren't, so these numbers are only for information. The atoms then move, by 2.9 amu^½ Å in mass-weighted distance, and give 1.40 eV to phonons, so the emission peaks at 1.39 eV. Of that relaxation, 0.31 eV is the correction for the cell's size, mostly for the ions' polarisation beyond it. The motion and its forces are only those within the cell. By the forces that set off that motion, the phonons' mean energy is 54 meV, and so the Huang–Rhys factor is 26. That makes the band 0.65 eV wide at half its height in the cold, and 0.73 eV at 300 K. The two states' parabolas cross 0.34 eV up, which is the classical barrier to capture without light. Any error in HSE06's gap passes into these energies.", "At a charge of −1 at least one starting structure didn't settle, or rearranged the whole cell, and is left out. Where La has a partly filled d or f shell, its levels are less sure, since r²SCAN misplaces such a shell."], "on_the_method": {"known_error": "Twenty donors' levels were 0.15 eV from measured ones on average, but the seven deeper than 0.1 eV were 0.4 off and the worst 1.4; formation energies were 0.5 eV off for Schottky and Frenkel pairs, nearly all in halides, and a like calculation of neutral oxygen vacancies was 0.8 eV off."}}, "run_times": {"this_property": ["Our DFT code, r²SCAN single point (22 atoms, 32 k-points): 11 s on 4 vCPUs (Intel Xeon).", "Our DFT code, HSE06 single point with band energies (22 atoms, 3×3×3 k-mesh, bands at 2 k-points): 35 s on 16 vCPUs (AMD EPYC).", "Our DFT code, r²SCAN single point with band energies (22 atoms, 80 k-points, bands at 4 k-points): 19 s on 4 vCPUs (Intel Xeon).", "Our DFT code, r²SCAN DFPT Γ-point phonons, permittivity and Born charges with their ground state (22 atoms, 32 k-points, further k-points of its own for the field's response): 57 s on 16 vCPUs (Intel Xeon).", "pydefect, finite-size charge corrections, 13 runs: 1 to 4 s each on 4 vCPUs (AMD EPYC), summing to 30 s.", "Its runs, timed or not, include those on the perfect crystal, and any on an element, but not those behind its hull of competing phases."]}}